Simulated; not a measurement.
{"formula": "BaMgAg2Au", "space_group": "Imm2", "property": "orbital make-up of the electronic states", "method": {"name": "r²SCAN, with Löwdin's projections of the states", "program": "our DFT code", "known_error": "In our tests on 61 crystals, our DFT code and VASP agreed within 0.05 eV on a centre and 1 point on a share nine times in ten, but another choice of orbitals often changes a share by 10 to 60% of itself, and typically moves a centre by 0.1 eV, or by 0.3 for an early metal's d and 0.7 for a metal's p."}, "notes": ["Our DFT code projects the states on free atoms' orbitals, made orthogonal by Löwdin's method, and our own script averages over energy, so counts and shares are approximate.", "A shell's centre is the mean energy of the middle 80% of its filled states, over all its element's atoms, and its marks are the means around their 10% and 90% points. Its count includes its share of the bonds, so a formally empty shell has one too.", "Energies are from the Fermi level, and states are counted down to −12 eV, or −17 for Ba 5p. A shell may have gaps between its marks, so its centre is a mean and needn't be a level. Weight in a distant band can pull a mark far out, and the centre too.", "Densities of states are of both spins, and are converged to about 5%, except beside narrow peaks and in dips. Those at the Fermi level are averaged over about 0.1 eV, so beside a steep edge they take in its tail.", "The empty d shell of Ba is projected on for the shares, and not for the counts.", "The d shell of Ba is wide enough to take in part of the neighbours' states, so its weight at the Fermi level can be too high.", "These states are calculated without spin–orbit coupling, which would split Au 5d and Ba 5p."], "caution": "Some of these results are doubtful; see the notes after them.", "structure": {"cell": {"a": 4.366, "b": 4.507, "c": 12.651}, "sites": [["Ba", "2a", 0, 0, 0], ["Mg", "2b", 0, 0.5, 0.2428], ["Ag", "2a", 0, 0, 0.3824], ["Ag", "2b", 0, 0.5, 0.7445], ["Au", "2a", 0, 0, 0.6061]], "relaxed_in": "r²SCAN", "starting_structure": "a calculated one from the Alexandria database"}, "values": {"filled_shells": {"Ba 5p": {"electrons_per_atom": 6.0, "centre_eV": -13.88, "lower_mark_eV": -14.0, "upper_mark_eV": -13.7}, "Ag 4d": {"electrons_per_atom": 9.9, "centre_eV": -4.91, "lower_mark_eV": -5.7, "upper_mark_eV": -3.7}, "Au 5d": {"electrons_per_atom": 9.8, "centre_eV": -4.69, "lower_mark_eV": -5.6, "upper_mark_eV": -3.7}}, "states_at_the_fermi_level_per_eV_per_atom": 0.48, "mean_states_per_eV_per_atom_in_ranges_from_the_fermi_level": {"−1.5 to 0 eV": 0.36, "−0.3 to 0 eV": 0.43, "0 to 0.3 eV": 0.44, "0 to 1.5 eV": 0.55}, "shares_at_the_fermi_level_percent": {"Ba 5d": 35, "Ag 4d": 3, "Au 5d": 2, "the rest": 59}, "states_at_the_fermi_level_per_eV_per_atom_of_its_element": {"Ba 5d": 0.84, "Ag 4d": 0.037, "Au 5d": 0.056}}, "ground_state": {"method": "r²SCAN", "program": "our DFT code", "energy_above_hull_meV_per_atom": 61, "magnetic_order": "none"}, "notes_on_the_results": {"notes": ["Within 1.5 eV of the Fermi level the density of states, per eV and atom and averaged over about 0.1 eV, is highest (0.67) at +0.80 eV. Within 1.5 eV of the Fermi level it is lowest (0.24) at −0.75 eV.", "The rest of the states lies in shells that aren't named, such as most elements' outer s, or in no orbital, as between the atoms. At the Fermi level it is so large that the named shells are a poor description. Most metals' empty p shells aren't projected on, so their neighbours' counts and shares take in part of that weight."]}, "run_times": {"this_property": ["Our DFT code, r²SCAN single point with density of states, 2 runs (5 atoms, 9×9×9 k-mesh, 16×16×16 k-mesh for the density of states): 38 to 39 s each on 16 vCPUs (AMD EPYC).", "Of these, the runs added for the analysis of the shells (methods run: r²SCAN) used 10 vCPU-minutes.", "Of these, the runs added for the analysis of the Fermi level (methods run: r²SCAN) used 10 vCPU-minutes.", "A calculation may also rest on runs that weren't added for it."]}}